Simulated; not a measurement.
{"formula": "Cd2BeO3", "space_group": "Cmc2_1", "property": "point defect", "of": {"defect": "interstitial Be"}, "method": {"name": "HSE06 supercell at one k-point, with the atoms held where r²SCAN left them after a search in PBEsol, and corrected for its size", "program": "VASP 6.6.1, with our DFT code for the band gap and the permittivities, and pydefect 0.10.1 for the correction"}, "notes": ["Charges from +2 to 0 were calculated, in a supercell of 72 atoms whose images lie 9.9 Å apart. There, at one mean-value k-point, away from Γ, VASP relaxed six defect structures with PBEsol, and then, with r²SCAN, the best at each charge that the defect held. A relaxation stops, often at its first step in the second functional, once it is predicted to gain under 4 meV more in the first or 8 meV in the second, and that gain is counted. One that runs out of steps may have up to 50 meV left. The size correction (after Kumagai and Oba) uses a static permittivity of 9.6 to 14.1 by axis.", "Only its likeliest places were calculated, so a lower one may have been missed. Only the nearest neighbours are listed, so longer bonds may be left out.", "A shallow level's depth isn't the hybrid's own, since the model takes its mass and permittivity from the study in r²SCAN.", "The remaining notes are on the crystal's structure and ground state.", "The gap of an oxide of Zn, Cd, In or tetravalent Sn in r²SCAN is often half the real one."], "caution": "Some of these results are doubtful; see the notes after them.", "structure": {"cell": {"a": 10.066, "b": 5.78, "c": 4.972}, "sites": [["Cd", "8b", 0.1554, 0.186, 0], ["Be", "4a", 0, 0.3484, 0.4795], ["O", "4a", 0, 0.4127, 0.1562], ["O", "8b", 0.1367, 0.1936, 0.5453]], "relaxed_in": "r²SCAN", "starting_structure": "a calculated one from the Alexandria database"}, "values": {"host_band_gap_eV": 2.15, "stable_charges": [2, 1, 0], "further_charges_may_be_stable": true, "transition_levels": [{"charges": "+2/+1", "above_valence_band_eV": 2.03, "below_conduction_band_eV": 0.12, "kind": "shallow donor"}, {"charges": "+1/0", "above_valence_band_eV": 2.12, "below_conduction_band_eV": 0.03, "kind": "shallow donor"}]}, "ground_state": {"method": "r²SCAN", "program": "our DFT code", "energy_above_hull_meV_per_atom": 82, "magnetic_order": "none"}, "notes_on_the_results": {"notes": ["VASP then ran HSE06 on two of the defect's structures and on the perfect cell, with the atoms held. Those are the states that were stable in r²SCAN or might become so, and the hybrid hasn't tested any other charge. The valence-band top is the perfect cell's highest level, moved by r²SCAN's step from its k-point to the true top, and the gap of 2.1 eV is HSE06's by our DFT code.", "As the Fermi level rises through the gap, the defect's charge goes from +2 to +1, then 0. (+2/+1) is shallow: no deeper state of its electron was found, and a hydrogen-like model with a calculated band mass of 0.26 free-electron masses binds it by roughly 0.12 eV. (+1/0) is shallow: no deeper state of its electron was found, and a hydrogen-like model with a calculated band mass of 0.26 free-electron masses binds it by roughly 0.03 eV. No negative state was found to be stable in the gap.", "Counting from the valence-band top, the study from r²SCAN's energies, in the same gap, has (+2/+1) shallow, about 0.12 eV from the conduction-band bottom by a hydrogen-like model; (+1/0) shallow, about 0.03 eV from the conduction-band bottom by a hydrogen-like model.", "At a charge of +2, it has 4 O at 1.58 to 1.73 Å and 1 Be at 1.83 Å.", "In HSE06 some of the charge is in a band at a charge of +1, so that state is left out.", "No run was made at a negative charge, since the search stops where PBEsol shows no level of the defect's own for more electrons, so such a state isn't ruled out.", "These further numbers aren't settled. A state at a charge of +1 isn't counted, since some of the charge is in a band. If it is counted, then by HSE06's own states, at +2 and +1, (+2/+1) lies 0.14 eV inside the conduction band. The energy of so spread an electron depends on the cell. At its one k-point, the perfect crystal's lowest empty level lies 0.78 eV above the conduction-band bottom, and the electron gains up to 0.15 eV by exchange with itself."], "on_the_method": {"known_error": "This sort of defect wasn't checked systematically, but donors' levels deeper than 0.1 eV were 0.3 eV from measured ones on average, and anion vacancies' 0.5 eV."}}, "run_times": {"this_property": ["Our DFT code, r²SCAN single point (12 atoms, 72 k-points): 12 s on 4 vCPUs (Intel Xeon Platinum 8259CL).", "Our DFT code, HSE06 single point with band energies (12 atoms, 150 k-points, bands at 3 k-points): 47 s on 16 vCPUs (AMD EPYC).", "Our DFT code, r²SCAN single point with band energies (12 atoms, 150 k-points, bands at 4 k-points): 7 s on 4 vCPUs (AMD EPYC 9R45).", "Our DFT code, r²SCAN DFPT Γ-point phonons, permittivity and Born charges with their ground state (12 atoms, 160 k-points, further k-points of its own for the field's response): 1.7 min on 16 vCPUs (AMD EPYC).", "pydefect, finite-size charge corrections, 7 runs: 2 to 3 s each on 4 vCPUs, summing to 16 s.", "Its runs, timed or not, include those on the perfect crystal, and the semilocal search for the defect's structures."]}}